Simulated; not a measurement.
{"material": "P6₃/mmc Er(10-10) on R32 Ni₃S₂(10-11)", "family": "joints between two conductors", "design": {"substrate": "Ni3S2", "film": "Er", "fit": 1}, "method": "One abrupt interface between two stoichiometric slabs in vacuum, at 0 K, with the film strained to the substrate. Indices are on the axes of each space group's standard setting. Each crystal was relaxed beforehand in r²SCAN+rVV10 in VASP. The learned potential PET-MAD ranked its faces and endings, and with D3 chose the arrangement, and but for magnetic metals and some other magnets set the film's thinning and inner displacements and each slab's far face, which DFT holds as they are. r²SCAN+rVV10 in our DFT code (PAW, 480 eV, dipole correction) relaxed up to 6 Å on each side of the interface, and the same atoms of each slab alone, for up to three pairs of endings. The values are those of the pair with the highest work of separation less the cost of its two cuts, which is the potential's less what the bare slabs gain in DFT.", "check_against_measurements": {"summary": "The works were compared with published values for 30 pairs. The 6 pairs of solid elements, whose values rest on estimated surface energies, were 0.27 J/m² off (root mean square), but the 24 of a metal on a carbide, nitride or boride, mostly measured as liquid drops and then raised by 28% (the median by which the solid metals' calculated surface energies exceed their liquids' measured surface tensions), were 1.3 J/m² too high on average, and their differences hardly beat predicting none (1.15 against 1.26 J/m²). The work functions of 41 faces, nearly all of elements, were 0.31 eV off, and 0.11 eV too low on average. Works between other compounds, and the distance, are unchecked. About a fifth of the library was added after this comparison: most of its magnets, ordered alloys and semimetals, every crystal of over 24 atoms, and those with Pr, Nd or a noble gas.", "properties": {"work of separation": {"bar": "missed, with an error in a change of 1.18 J/m², against a bar of 0.45 and 1.44 for predicting no change", "least_change_taken_as_resolved": "1.45 J/m²"}, "contact potential": {"bar": "missed, with an error in a change of 0.41 eV, against a bar of 0.30 and 0.82 for predicting no change", "least_change_taken_as_resolved": "0.45 eV"}}}, "known_limit": "Where our DFT code holds a lanthanide's 4f shell in the core, it uses pslibrary's PAW files with an added f projector. That projector was set by agreement with VASP, so a repeat in VASP isn't wholly independent.", "warnings": ["The 4f electrons of Er are held in the core, as for a trivalent atom, by pslibrary's PAW files with an added f projector that was set by agreement with VASP.", "Nothing tests how far the two crystals would react in time, or whether this interface could be grown. Other faces, endings or oxygen contents can give very different values."], "caution": "Some of these results are doubtful; see the notes after them.", "substrate": {"formula": "Ni3S2", "space_group": "R32", "lattice_lengths_A": [5.659, 5.659, 7.032], "face": "(10-11)", "cells_in_the_ending": 1, "outer_planes_before_relaxing": "NiS, Ni at 1.0 Å, NiS at 2.0 Å", "on_the_relaxed_bare_face": "each element's outermost atom lies at a depth of 0.0 Å for S and 0.1 Å for Ni", "bare_work_function_eV": 4.69}, "film": {"formula": "Er", "space_group": "P6_3/mmc", "lattice_lengths_A": [3.568, 3.568, 5.516], "face": "(10-10)", "cells_in_the_ending": 1, "outer_planes_before_relaxing": "Er, Er at 1.0 Å", "note": "The lattice lengths are the unstrained crystal's, and the bare levels the strained film's.", "bare_work_function_eV": 3.55}, "fit": "5 cells of Er(10-10) on 6 of Ni₃S₂(10-11), with [2-42-3] along [1-321], in 97.0 Å² and 130 atoms; the film is strained by +0.4% and −1.9% in the plane and +0.4% along its normal", "values": {"work_of_separation_J_per_m2": 3.27, "shortest_distance_across_A": 2.56, "contact_potential_eV": -1.14}, "standard_errors": {}, "definitions": {"work_of_separation_J_per_m2": "The energy to part the interface into two relaxed slabs, with the film still strained.", "shortest_distance_across_A": "The shortest distance between an atom of the substrate and one of the film.", "contact_potential_eV": "The film's work function less the substrate's, on the bare faces that join."}, "search": ["the learned potential PET-MAD, with D3's dispersion, relaxed 32 placings, and has a work of separation of 3.36 J/m² for this one", "Ni₃S₂ ends, before relaxing and in one cell of its face, in NiS, Ni at 1.0 Å, NiS at 2.0 Å", "Er ends, before relaxing and in one cell of its face, in Er, Er at 1.0 Å", "the potential has no spin, and was given Y in place of Er"], "other_endings": [], "bonding": "shortest distance across 2.56 Å (Er–S, the film's atom first); contacts within 1.17 times their covalent radii and 0.7 Å of both atoms' shortest: Er–S 22.7 per nm² at 2.56–3.30 Å, Er–Ni 26.8 per nm² at 2.59–3.37 Å", "structure": {"cell_A": [[-3.943, 8.042, 0.0], [-8.121, -8.042, 0.0], [0.0, 0.0, 35.84]], "symbols": "Ni S Ni S Ni Ni S Ni S Ni Ni S Ni S Ni Ni S Ni S Ni Ni S Ni S Ni Ni S Ni S Ni Ni S Ni S Ni Ni S Ni S Ni Ni S Ni S Ni Ni S Ni S Ni Ni S Ni S Ni Ni S Ni S Ni Ni S Ni S Ni Ni S Ni S Ni Ni S Ni S Ni Ni S Ni S Ni Ni S Ni S Ni Ni S Ni S Ni Er Er Er Er Er Er Er Er Er Er Er Er Er Er Er Er Er Er Er Er Er Er Er Er Er Er Er Er Er Er Er Er Er Er Er Er Er Er Er Er", "substrate_atoms": 90, "positions_from_the_learned_potential_A": [[-5.07, -3.8, 6.69], [-7.07, -2.97, 6.56], [-6.98, -0.95, 7.55], [-4.96, -0.92, 8.58], [-7.96, -2.91, 8.65], [-5.03, -3.98, 10.58], [-7.02, -2.98, 10.63], [-6.99, -0.99, 11.61], [-4.98, -0.96, 12.6], [-8.06, -2.99, 12.66], [-5.21, -3.91, 14.7], [-7.3, -2.98, 14.74], [-6.61, -1.14, 15.74], [-5.88, -1.95, 17.76], [-4.24, -3.65, 17.81], [-5.03, 0.22, 6.69], [-7.03, 1.05, 6.56], [-6.94, 3.07, 7.55], [-4.92, 3.1, 8.58], [-7.92, 1.11, 8.65], [-4.99, 0.04, 10.58], [-6.98, 1.04, 10.63], [-6.95, 3.03, 11.61], [-4.98, 3.04, 12.57], [-7.94, 1.07, 12.64], [-4.83, 0.03, 14.62], [-6.94, 0.83, 14.73], [-7.16, 2.83, 15.75], [-4.56, 3.27, 17.45], [-3.08, 0.27, 16.4], [-4.99, 4.24, 6.69], [-3.05, -2.97, 6.56], [-2.96, -0.95, 7.55], [-0.94, -0.92, 8.58], [-3.94, -2.91, 8.65], [-4.95, 4.07, 10.58], [-6.94, 5.06, 10.63], [-2.97, -0.99, 11.61], [-0.99, -0.97, 12.6], [-4.04, -2.98, 12.68], [-5.14, 3.91, 14.58], [-7.08, 4.85, 14.77], [-4.2, -1.9, 16.11], [-4.79, 6.87, 16.51], [-5.95, 4.84, 16.75], [-1.01, 0.22, 6.69], [-3.01, 1.05, 6.56], [-2.92, 3.07, 7.55], [-9.02, -4.94, 8.58], [-3.9, 1.11, 8.65], [-0.97, 0.04, 10.58], [-2.95, 1.04, 10.63], [-2.93, 3.03, 11.61], [-9.06, -4.98, 12.61], [-4.0, 1.06, 12.56], [-1.05, 0.05, 14.61], [-2.95, 1.11, 14.44], [-3.15, 2.79, 15.84], [-9.22, -5.09, 16.74], [-0.87, 0.88, 17.25], [-9.09, -3.8, 6.69], [-2.97, 5.07, 6.56], [-11.01, -0.95, 7.55], [-8.98, -0.92, 8.58], [-3.86, 5.13, 8.65], [-9.05, -3.98, 10.58], [-2.92, 5.06, 10.63], [-11.01, -0.99, 11.61], [-9.0, -0.99, 12.51], [-3.97, 5.05, 12.62], [-9.26, -3.95, 14.7], [-3.14, 4.85, 14.64], [-11.07, -1.14, 15.29], [-9.57, -0.42, 17.77], [-8.83, -1.8, 16.12], [-9.05, 0.22, 6.69], [-7.11, -6.99, 6.56], [-7.02, -4.97, 7.55], [-5.0, -4.94, 8.58], [-8.0, -6.93, 8.65], [-9.01, 0.04, 10.58], [-11.0, 1.04, 10.63], [-7.03, -5.01, 11.61], [-5.03, -4.97, 12.64], [-8.08, -7.0, 12.62], [-9.09, -0.04, 14.42], [-11.04, 0.94, 14.56], [-7.26, -5.12, 15.56], [-5.32, -5.25, 16.56], [-8.2, 0.72, 16.51], [-4.11, 2.87, 29.28], [-4.49, 6.08, 28.13], [-2.52, 2.05, 26.15], [-2.88, 5.27, 25.04], [-4.09, 2.92, 22.92], [-4.54, 6.1, 21.77], [-2.53, 2.07, 19.16], [-2.78, 5.24, 17.56], [-6.57, -1.96, 29.28], [-6.95, 1.25, 28.13], [-4.97, -2.77, 26.15], [-5.34, 0.44, 25.04], [-6.61, -2.0, 23.03], [-6.88, 1.21, 21.88], [-4.94, -2.82, 20.19], [-5.46, 0.75, 17.4], [-0.91, 1.26, 29.28], [-9.41, -3.57, 28.13], [-11.38, 0.44, 26.15], [-7.8, -4.38, 25.04], [-0.93, 1.26, 22.87], [-9.42, -3.6, 21.54], [-11.49, 0.32, 19.59], [-7.34, -4.3, 18.32], [-7.31, 4.47, 29.28], [-3.75, -0.36, 28.13], [-5.72, 3.66, 26.15], [-2.14, -1.16, 25.04], [-7.29, 4.45, 23.01], [-3.72, -0.22, 21.83], [-5.77, 3.71, 19.74], [-2.58, -1.27, 18.56], [-9.77, -0.35, 29.28], [-6.21, -5.18, 28.13], [-8.18, -1.16, 26.15], [-8.55, 2.05, 25.04], [-9.77, -0.4, 22.83], [-6.29, -5.29, 21.84], [-7.91, -1.2, 19.65], [-8.51, 1.97, 18.96]], "relaxed_positions_A": [[-5.07, -3.8, 6.69], [-7.07, -2.97, 6.56], [-6.98, -0.95, 7.55], [-4.96, -0.92, 8.58], [-7.96, -2.91, 8.65], [-5.03, -3.98, 10.58], [-7.02, -2.98, 10.63], [-6.99, -0.99, 11.61], [-4.98, -0.96, 12.62], [-8.05, -2.98, 12.66], [-5.17, -3.93, 14.72], [-7.22, -2.99, 14.74], [-6.63, -1.16, 15.83], [-5.74, -1.95, 17.73], [-4.19, -3.66, 17.78], [-5.03, 0.22, 6.69], [-7.03, 1.05, 6.56], [-6.94, 3.07, 7.55], [-4.92, 3.1, 8.58], [-7.92, 1.11, 8.65], [-4.99, 0.04, 10.58], [-6.98, 1.04, 10.63], [-6.95, 3.03, 11.61], [-4.98, 3.04, 12.59], [-7.94, 1.06, 12.64], [-4.81, 0.05, 14.64], [-6.94, 0.83, 14.75], [-7.12, 2.81, 15.8], [-4.54, 3.23, 17.4], [-3.06, 0.36, 16.42], [-4.99, 4.24, 6.69], [-3.05, -2.97, 6.56], [-2.96, -0.95, 7.55], [-0.94, -0.92, 8.58], [-3.94, -2.91, 8.65], [-4.95, 4.07, 10.58], [-6.94, 5.06, 10.63], [-2.97, -0.99, 11.61], [-0.98, -0.97, 12.61], [-4.03, -2.98, 12.69], [-5.09, 3.96, 14.6], [-7.05, 4.84, 14.78], [-4.14, -1.84, 16.1], [-4.8, 6.92, 16.56], [-5.91, 4.84, 16.78], [-1.01, 0.22, 6.69], [-3.01, 1.05, 6.56], [-2.92, 3.07, 7.55], [-9.02, -4.94, 8.58], [-3.9, 1.11, 8.65], [-0.97, 0.04, 10.58], [-2.95, 1.04, 10.63], [-2.93, 3.03, 11.61], [-9.05, -4.97, 12.61], [-3.98, 1.06, 12.57], [-1.01, 0.06, 14.65], [-2.93, 1.13, 14.45], [-3.09, 2.88, 15.82], [-9.18, -5.01, 16.73], [-0.85, 0.96, 17.18], [-9.09, -3.8, 6.69], [-2.97, 5.07, 6.56], [-11.01, -0.95, 7.55], [-8.98, -0.92, 8.58], [-3.86, 5.13, 8.65], [-9.05, -3.98, 10.58], [-2.92, 5.06, 10.63], [-11.01, -0.99, 11.61], [-9.0, -0.99, 12.55], [-3.96, 5.06, 12.62], [-9.2, -3.9, 14.71], [-3.09, 4.9, 14.64], [-11.03, -1.1, 15.42], [-9.65, -0.4, 17.77], [-8.85, -1.81, 16.21], [-9.05, 0.22, 6.69], [-7.11, -6.99, 6.56], [-7.02, -4.97, 7.55], [-5.0, -4.94, 8.58], [-8.0, -6.93, 8.65], [-9.01, 0.04, 10.58], [-11.0, 1.04, 10.63], [-7.03, -5.01, 11.61], [-5.02, -4.98, 12.65], [-8.08, -7.0, 12.62], [-9.05, -0.05, 14.48], [-11.01, 0.94, 14.56], [-7.22, -5.12, 15.6], [-5.26, -5.28, 16.56], [-8.17, 0.69, 16.59], [-4.12, 2.87, 28.97], [-4.49, 6.08, 27.82], [-2.52, 2.05, 25.84], [-2.89, 5.27, 24.74], [-4.09, 2.92, 22.7], [-4.56, 6.1, 21.7], [-2.52, 2.1, 19.05], [-2.83, 5.24, 17.56], [-6.58, -1.96, 28.97], [-6.95, 1.25, 27.82], [-4.98, -2.77, 25.84], [-5.35, 0.44, 24.74], [-6.62, -2.0, 22.76], [-6.84, 1.24, 21.73], [-4.92, -2.85, 20.14], [-5.45, 0.74, 17.39], [-0.92, 1.26, 28.97], [-9.41, -3.57, 27.82], [-11.38, 0.45, 25.84], [-7.81, -4.38, 24.74], [-0.94, 1.26, 22.64], [-9.42, -3.59, 21.42], [-11.57, 0.34, 19.47], [-7.3, -4.26, 18.3], [-7.32, 4.47, 28.97], [-3.75, -0.36, 27.82], [-5.72, 3.66, 25.84], [-2.15, -1.16, 24.74], [-7.3, 4.43, 22.8], [-3.69, -0.21, 21.71], [-5.78, 3.78, 19.62], [-2.62, -1.25, 18.52], [-9.78, -0.35, 28.97], [-6.21, -5.18, 27.82], [-8.18, -1.16, 25.84], [-8.55, 2.05, 24.74], [-9.75, -0.39, 22.61], [-6.35, -5.31, 21.7], [-7.82, -1.17, 19.38], [-8.53, 2.0, 18.98]], "largest_force_eV_per_A": 0.054}, "notes_on_the_results": {"warnings": ["The joined cell has rearranged, moving an atom of Ni in Ni₃S₂ by 1.9 Å, and another search could end elsewhere.", "The crystals have begun to react or mix, and the values include that. These atoms have lost at least half of their shortest bonds to their own crystal, and are bonded to the other: 1 S of Ni₃S₂ (from Ni to Er)."]}, "run_times": ["structure search with the learned potential PET-MAD and D3 (130 atoms): 410 s on 16 vCPUs (AMD EPYC).", "r²SCAN+rVV10 relaxation of a slab in our DFT code, 3 runs (40 to 130 atoms): 84 to 882 s each on 16 vCPUs (Intel Xeon).", "r²SCAN+rVV10 single point of a slab in our DFT code, 3 runs (40 to 130 atoms): 88 to 821 s each on 16 vCPUs (Intel Xeon)."]}